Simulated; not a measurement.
{"formula": "AuGe2SiP4", "space_group": "Fmm2", "property": "Mössbauer parameters", "of": {"nucleus": "197Au"}, "method": {"name": "r²SCAN", "program": "dft", "known_error": "Those of linear gold(I) were 11 to 38% too small, and those of square-planar gold(III) up to 1.9 mm/s off, most of all where the measured one is near zero."}, "notes": ["Spin–orbit coupling is left out, which can move the gradients at and beside Au. In our tests it moved some heavy elements' by next to nothing, and Bi's in Bi₂Se₃ by over half."], "structure": {"cell": {"a": 7.658, "b": 8.197, "c": 10.26}, "sites": [["Au", "4a", 0, 0, 0], ["Ge", "8b", 0.25, 0.25, 0.2473], ["Si", "4a", 0, 0, 0.5044], ["P", "8c", 0, 0.2376, 0.3871], ["P", "8d", 0.239, 0, 0.632]], "relaxed_in": "r²SCAN", "starting_structure": "a calculated one from the Alexandria database"}, "values": {"sites": {"Au": {"isomer_shift_mm_per_s": null, "quadrupole_splitting_mm_per_s": -0.9, "Vzz_1e21_V_per_m2": -7.98, "asymmetry": 0.63, "Vzz_axis": "along a"}}}, "ground_state": {"method": "r²SCAN", "program": "dft", "energy_above_hull_meV_per_atom": 97, "magnetic_order": "none"}, "notes_on_the_results": {"notes": ["The parameters are for atoms at rest. Velocities are for the γ ray of 77.3 keV. The splitting has the sign of eQVzz, for the ground level's tabulated quadrupole moment Q of +547 mb (Stone, IAEA, INDC(NDS)-0833, 2021).", "At Au the isomer shift comes out as +0.88 mm/s.", "By Löwdin's projections in the DFT code, Au's d orbitals hold 9.64 electrons, and dxy + dx²−y² − (dxz + dyz)/2 − dz² is +0.01, with z along the axis of Vzz. These counts move charge from anions to cations, so they compare only between sites with like neighbours, and to about 0.03 electron. A positive imbalance makes Vzz more positive, but uneven p orbitals, which aren't counted, often outweigh it.", "The isomer shift is against a source in Pt, from the density at the nucleus by a straight line that is fitted to the measured shifts of 12 sites. It misses those by nearly a fifth of their range, so the shift isn't given as a value."]}, "run_times": {"this_property": ["r²SCAN single point with electric field gradients (8 atoms, 2,400 k-points): 3.4 min on 4 vCPUs (Intel Xeon).", "r²SCAN single point with electric field gradients on a coarser k-mesh as a check (8 atoms, 12×12×12 k-mesh): 87 s on 4 vCPUs (Intel Xeon).", "r²SCAN single point (8 atoms, 600 k-points): 30 s on 4 vCPUs (Intel Xeon).", "Together these used 22 vCPU-minutes."]}}